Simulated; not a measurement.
{"formula": "Ba2Ag2TeSF2", "space_group": "P4mm", "property": "relaxed structure and formation energy", "method": {"name": "r²SCAN", "program": "dft", "known_error": "On compounds other than oxides and halides in our tests, it missed measured formation enthalpies by 0.06 eV per atom and volumes by 1.6% on average. Its competing phases and elements may have used any of our builds. Put on one zero, their energies agreed within 0.13 meV per atom in nine of ten, but about one magnetic run in fifty ended in another state."}, "notes": ["A learned potential took the relaxation's first steps, and DFT finished it. No distortion of lower symmetry was looked for, except any that an order of spins or orbitals brings, so the crystal may be unstable against one.", "The values with spin–orbit coupling rest on a further run, with no atom moved. All the others leave it out.", "The hull is built from a list of measured and predicted phases of these elements, in the same method. Most of those were relaxed by a learned potential and then loosely by DFT, which in a few left the potential's cell as it was.", "In our tests the cohesive energies of 22 transition metals missed by 0.4 eV per atom on average, and a compound carries its elements' errors in proportion.", "A label such as Ba1 counts that element's sites, in the structure's order.", "Our list of phases has no other structure of this formula, so none was compared.", "r²SCAN puts Cu's and Ag's filled d levels too high, so such a compound's gap is typically 0.6 to 1.1 eV too narrow, and can close.", "With spin–orbit coupling a gap in r²SCAN is usually too narrow, so it needn't be nearer the real one than the gap without."], "values": {"formation_energy_eV_per_atom": -2.223, "energy_above_hull_meV_per_atom": 12, "cohesive_energy_eV_per_atom": 4.32, "band_gap_eV": 1.79, "gap_is_direct": true, "least_direct_gap_eV": 1.79, "density_g_per_cm3": 6.17, "volume_Å3_per_atom": 23.14, "magnetic_order": "none", "formation_energy_with_spin_orbit_eV_per_atom": -2.22, "band_gap_with_spin_orbit_eV": 1.64, "least_direct_gap_with_spin_orbit_eV": 1.64, "dimensions_of_bonding": 3, "is_polar": true, "nearest_neighbours_Å": {"Ba–F": 2.63, "Ag–S": 2.72, "Ag–Te": 2.88}, "neighbours": {"Ag": "2 S at 2.72 Å, 2 Te at 2.88 Å and 4 Ag at 3.10 Å [AgS₂Te₂ tetrahedron, angles 99 to 112°]", "Ba1": "4 F at 2.67 Å and 4 S at 3.40 Å", "Ba2": "4 F at 2.63 Å and 4 Te at 3.57 Å [BaF₄Te₄ square antiprism]", "Te": "4 Ag at 2.88 Å and 4 Ba at 3.57 Å", "S": "4 Ag at 2.72 Å and 4 Ba at 3.40 Å", "F": "4 Ba (2 at 2.63 and 2 at 2.67 Å)"}, "shortest_distances_of_other_pairs_Å": {"Ag–Ba": 3.72}, "lowest_mixture_of_other_formulas": [{"formula": "BaAgSF", "space_group": "P4/nmm", "share_of_atoms": 0.5, "formation_energy_eV_per_atom": -2.274, "structure_is_from": "the Materials Project"}, {"formula": "BaAgTeF", "space_group": "P4/nmm", "share_of_atoms": 0.5, "formation_energy_eV_per_atom": -2.196, "structure_is_from": "the Materials Project"}], "energy_above_that_mixture_meV_per_atom": 12}, "structure": {"cell": {"a": 4.389, "c": 9.609}, "sites": [["Ag", "2c", 0.5, 0, 0], ["Ba", "1a", 0, 0, 0.3124], ["Ba", "1b", 0.5, 0.5, 0.6223], ["Te", "1a", 0, 0, 0.8064], ["S", "1b", 0.5, 0.5, 0.1673], ["F", "2c", 0.5, 0, 0.4706]], "relaxed_in": "r²SCAN", "before_relaxation": {"source": "a calculated one from the Open Quantum Materials Database", "space_group": "P4mm", "cell": {"a": 4.388, "c": 9.465}, "sites": [["Ag", "2c", 0.5, 0, 0], ["Ba", "1a", 0, 0, 0.3109], ["Ba", "1b", 0.5, 0.5, 0.6278], ["Te", "1a", 0, 0, 0.8051], ["S", "1b", 0.5, 0.5, 0.1679], ["F", "2c", 0.5, 0, 0.4713]]}}, "notes_on_the_results": {"notes": ["Through its 2 Te and 2 S, Ag shares edges with 4 Ag and 4 Ba, and corners with 4 Ag (Ag–Te/S–Ag 99 to 108°) and 8 Ba. Through its 4 S and 4 F, Ba1 shares faces with 4 Ba, edges with 4 Ag and 4 Ba, and corners with 8 Ag and 4 Ba. Through its 4 Te and 4 F, Ba2 shares faces with 4 Ba, edges with 4 Ag and 4 Ba, and corners with 8 Ag and 4 Ba.", "The formation energy is relative to fcc Ag, bcc Ba, trigonal Te, orthorhombic S₈ and F₂ molecules.", "No moments survive from a start with parallel spins.", "The band gap is direct, at Γ."]}, "run_times": {"relaxation_and_ground_state": ["The learned potential PET-MAD, first guess at the structure, which DFT may not use (8 atoms): 17 s on 4 vCPUs (AMD EPYC).", "r²SCAN single point, 3 runs (8 atoms): from 7 s (32 k-points) to 11 s (196 k-points) on 4 vCPUs (AMD EPYC), summing to 29 s.", "r²SCAN relaxation (8 atoms, 64 k-points, 5 steps): 14 s on 4 vCPUs (AMD EPYC).", "r²SCAN single point with band energies, 2 runs (8 atoms, 64 k-points): 7 s (bands at 3 k-points) and 21 s (bands at 58 k-points) on 4 vCPUs (AMD EPYC).", "r²SCAN+SOC single point with band energies (8 atoms, 32 k-points, bands at 9 k-points): 25 s on 4 vCPUs (AMD EPYC).", "r²SCAN+SOC single point with band energies (8 atoms, 32 k-points, with a search for the band edges over many further k-points): 8 s on 16 vCPUs (AMD EPYC).", "Together these used 9.7 vCPU-minutes."]}}